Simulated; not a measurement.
{"formula": "C9H12N2O4", "space_group": "P2_1", "property": "effective masses", "method": {"name": "r²SCAN+rVV10 without spin–orbit coupling or phonons, as the bare bands' conductivity masses, averaged over each edge's carriers at 300 K", "program": "The DFT code and BoltzTraP2 26.3.1"}, "notes": ["A carrier's mass is the harmonic mean over directions.", "The distance to the next band is the least at one k-point, among the states within 0.1 eV of the edge.", "Values are capped at 50 mₑ. A heavier mass is only rough, and the interpolation's noise can make it far too light.", "Coordinates of k are in the reciprocal axes of the conventional cell.", "The remaining notes are on the crystal's structure and ground state.", "In a crystal of molecules, the gap in r²SCAN+rVV10 was typically 35 to 45% narrower than by G₀W₀ in our tests."], "structure": {"cell": {"a": 6.053, "b": 5.331, "c": 14.367, "beta": 93.22}, "sites": [["C", "2a", 0.0133, 0, 0.0886], ["C", "2a", 0.0307, 0.2508, 0.7579], ["C", "2a", 0.0376, 0.586, 0.6407], ["C", "2a", 0.0562, 0.7711, 0.1473], ["C", "2a", 0.1355, 0.7851, 0.5972], ["C", "2a", 0.1498, 0.4584, 0.7143], ["C", "2a", 0.3483, 0.8559, 0.628], ["C", "2a", 0.3643, 0.5323, 0.7432], ["C", "2a", 0.4646, 0.732, 0.7003], ["H", "2a", 0.029, 0.9555, 0.0148], ["H", "2a", 0.0723, 0.6406, 0.2908], ["H", "2a", 0.0488, 0.8842, 0.5405], ["H", "2a", 0.0824, 0.9302, 0.8335], ["H", "2a", 0.1274, 0.0265, 0.3831], ["H", "2a", 0.1566, 0.5655, 0.9042], ["H", "2a", 0.2113, 0.6751, 0.1371], ["H", "2a", 0.2738, 0.2039, 0.0707], ["H", "2a", 0.345, 0.1522, 0.9192], ["H", "2a", 0.3695, 0.2895, 0.2773], ["H", "2a", 0.455, 0.4318, 0.7987], ["H", "2a", 0.4922, -0.0016, 0.9922], ["O", "2a", 0.1625, 0.1945, 0.1176], ["O", "2a", 0.3414, 0.1832, 0.5232], ["O", "2a", 0.3571, 0.6218, 0.3923], ["O", "2a", 0.4462, 0.1697, 0.9767], ["N", "2a", 0.1357, 0.1112, 0.8368], ["N", "2a", 0.4514, 0.0673, 0.5831]], "relaxed_in": "r²SCAN+rVV10", "starting_structure": "a measured one from the Crystallography Open Database"}, "values": {"electron_mass_mₑ": 5.1, "electron_masses_by_direction_mₑ": {"along b": 2.3, "along a": 6.3, "normal to the ab plane": "over 50"}, "electron_density_of_states_mass_mₑ": 7.7, "effective_density_of_conduction_states_at_300_K_per_cm3": 5.3e+20, "conduction_bottom_at": "zone-boundary point k = (0.5, 0.5, −0.5)", "distance_to_the_next_conduction_band_eV": 0.0, "hole_mass_mₑ": 14, "hole_masses_by_direction_mₑ": {"along [10−1]": 6.8, "along b": 18, "at 23° from the normal to the bc plane": "over 50"}, "hole_density_of_states_mass_mₑ": 14, "effective_density_of_valence_states_at_300_K_per_cm3": 1.3e+21, "valence_top_at": "zone-boundary point k = (0.5, 0, −0.5)", "distance_to_the_next_valence_band_eV": 0.0}, "ground_state": {"method": "r²SCAN+rVV10", "program": "dft", "energy_above_hull_meV_per_atom": 333, "magnetic_order": "none"}, "notes_on_the_results": {"notes": ["Electrons, whose edge lies at the zone-boundary point k = (0.5, 0.5, −0.5): 2.31 mₑ along b, 6.35 along a and over 3700 normal to the ab plane, with a harmonic mean of 5.08. Their density-of-states mass, with all bands and valleys, is 7.68 mₑ. Two bands meet at the edge, to within 5 meV.", "Holes, whose edge lies at the zone-boundary point k = (0.5, 0, −0.5): 6.76 mₑ along [10−1], 17.9 along b and 220 at 23° from the normal to the bc plane, with a harmonic mean of 14.4. Their density-of-states mass, with all bands and valleys, is 13.9 mₑ. At the edge's own wavevector, the next band lies 0.19 eV lower. Among the states within 0.1 eV of the edge, that vertical distance falls to zero.", "The remaining notes are on the crystal's structure and ground state.", "Its volume ends 8% smaller than in the measured structure from which it began. The calculation leaves out thermal and zero-point expansion."], "on_the_method": {"known_error": "We have no test on crystals of molecules or on bands as narrow as its electrons' and holes', whose masses depend strongly on the functional, and whose real carriers often hop as small polarons."}}, "run_times": {"this_property": ["r²SCAN+rVV10 single point with band energies, 6 runs (54 atoms, 24 k-points): from 7 s (bands at 2 k-points) to 74 s (bands at 320 k-points) on 16 vCPUs (AMD EPYC), summing to 3.9 min.", "BoltzTraP2, band interpolation and Boltzmann transport (54 atoms, 7 bands, 334 irreducible k-points): 5 s on 4 vCPUs (Intel Xeon).", "Together these used 62 vCPU-minutes."]}}